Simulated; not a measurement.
{"formula": "Ba2Au4Ga3Si", "space_group": "P-4m2", "property": "plasma frequency and Fermi velocity", "method": {"name": "r²SCAN", "program": "The DFT code and BoltzTraP2 26.3.1", "known_error": "In our tests on 28 metals, its plasma frequencies missed the measured ones by 13% in the median and were mostly too high, most of all in the magnets Fe and FeSn, at 1.7 and 2.6 times the measured."}, "notes": ["BoltzTraP2 interpolated the bands from 1470 irreducible k-points. The sums over the Fermi surface are at 300 K, without spin–orbit coupling. The plasma frequency is Drude's, unscreened. All electrons are taken to have one mean free path λ, which isn't calculated. Correlations that make electrons heavier are left out."], "values": {"plasma_frequency_eV": 4.25, "rms_fermi_velocity_1e5_m_per_s": 5.32, "resistivity_times_mean_free_path_1e-16_ohm_m2": 15.7, "lowest_plasma_frequency_eV": 2.51, "highest_plasma_frequency_eV": 4.89, "resistivity_times_mean_free_path_along_best_axis_1e-16_ohm_m2": 11.5, "resistivity_times_mean_free_path_along_worst_axis_1e-16_ohm_m2": 56.2}, "structure": {"cell": {"a": 4.646, "c": 10.431}, "sites": [["Ba", "2g", 0, 0.5, 0.2546], ["Au", "1a", 0, 0, 0], ["Au", "1b", 0.5, 0.5, 0], ["Au", "2g", 0, 0.5, 0.6179], ["Ga", "1c", 0.5, 0.5, 0.5], ["Ga", "2g", 0, 0.5, 0.8788], ["Si", "1d", 0, 0, 0.5]], "relaxed_in": "r²SCAN", "starting_structure": "a calculated one from the Alexandria database"}, "ground_state": {"method": "r²SCAN", "program": "dft", "energy_above_hull_meV_per_atom": 23, "magnetic_order": "none"}, "notes_on_the_results": {"notes": ["The plasma frequency is 4.89 eV in the ab plane and 2.51 along c, with a root mean square of 4.25. On their own k-mesh, these sums have 0.55 states per eV and atom at the Fermi level.", "The resistivity times λ is 11.5 × 10⁻¹⁶ Ω m² in the ab plane and 56.2 along c, with a harmonic mean of 15.7."]}, "run_times": {"this_property": ["r²SCAN single point with band energies (10 atoms, 196 k-points, bands at 40 k-points): 23 s on 4 vCPUs (AMD EPYC).", "r²SCAN single point with band energies, 9 runs (10 atoms, 196 k-points): from 19 s (bands at 105 k-points) to 42 s (bands at 320 k-points) on 16 vCPUs (AMD EPYC), summing to 5.0 min.", "BoltzTraP2, band interpolation and Boltzmann transport, 5 runs (10 atoms): from 5 s (6 bands, 40 irreducible k-points) to 29 s (7 bands, 1,470 irreducible k-points) on 4 vCPUs (AMD EPYC), summing to 60 s.", "Together these used 86 vCPU-minutes."]}}